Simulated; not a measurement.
{"formula": "CrSO4·3H2O", "space_group": "Cc", "property": "magnetic ground state among collinear orders", "method": {"name": "r²SCAN+U (U = 1 eV on Cr)", "program": "dft", "known_error": "On oxides and halides with a U in our tests, it told rightly whether a magnet has a net moment or is an antiferromagnet in 158 of 184, missed measured ordered moments by 0.3 μB on average, and gave an order to 10 of 11 that really have none. Its competing phases and elements may have used any of our builds. Put on one zero, their energies agreed within 0.13 meV per atom in nine of ten, but about one magnetic run in fifty ended in another state."}, "notes": ["The moments are spins alone, and a site's is that within a sphere whose radius is about 0.4 of its atom's shortest bond.", "In our tests on oxides, the gap in r²SCAN with a U missed measured ones by 0.5 eV on average, and was about as often too wide as too narrow."], "caution": "Some of these results are doubtful; see the notes after them.", "values": {"magnetic_order": "antiferromagnetic", "kind_of_order_is_decided_in_this_method": true, "net_moment_μB_per_formula_unit": 0.0, "site_moments_μB": {"Cr": [3.15, -3.15]}, "list_of_orders": [{"order": "the ground state's order (spins opposed in all of the Cr–Cr pairs at 5.16 Å and none at 5.43 Å)", "energy_meV_per_magnetic_atom": -1.8}, {"order": "spins opposed in half of the Cr–Cr pairs at 5.16 Å and half at 5.43 Å", "energy_meV_per_magnetic_atom": -1.6}, {"order": "spins opposed in none of the Cr–Cr pairs at 5.16 Å and all at 5.43 Å", "energy_meV_per_magnetic_atom": -1.4}, {"order": "spins opposed in all of the Cr–Cr pairs at 5.16 Å and half at 5.43 Å", "energy_meV_per_magnetic_atom": -1.1}, {"order": "parallel spins", "energy_meV_per_magnetic_atom": 0}]}, "structure": {"cell": {"a": 5.629, "b": 13.271, "c": 7.485, "beta": 95.21}, "sites": [["Cr", "4a", 0, 0.134, 0], ["H", "4a", 0.0863, 0.1051, 0.3567], ["H", "4a", 0.0501, 0.3349, 0.5352], ["H", "4a", 0.1855, 0.3092, 0.7253], ["H", "4a", 0.2341, 0.1977, 0.2926], ["H", "4a", 0.3654, 0.0812, 0.7924], ["H", "4a", 0.3894, 0.0252, 0.9793], ["S", "4a", 0.2387, 0.3832, 0.0808], ["O", "4a", 0.021, 0.4406, 0.1118], ["O", "4a", 0.1685, 0.1321, 0.2562], ["O", "4a", 0.1829, 0.3005, 0.9518], ["O", "4a", 0.1996, 0.3091, 0.595], ["O", "4a", 0.3207, 0.0859, 0.9165], ["O", "4a", 0.3313, 0.3351, 0.2544], ["O", "4a", 0.4208, 0.4506, 0.0158]], "relaxed_in": "r²SCAN+U (U = 1 eV on Cr)", "starting_structure": "a measured one from the Crystallography Open Database"}, "ground_state": {"method": "r²SCAN+U", "program": "dft", "energy_above_hull_meV_per_atom": 62}, "notes_on_the_results": {"notes": ["By their coarse meshes of k-points, the list's energies can be several meV off.", "Spins are opposed in all of the Cr–Cr pairs at 5.16 Å and in none at 5.43 Å. The spins form alternating (1 0 −1) layers, 2.3 Å apart.", "This is the lowest state found from ten collinear starts. The list's distances and energies, per Cr, are from rougher runs with fewer k-points, on the structure relaxed from parallel spins. With the full k-points, and relaxed only where that promised a gain, this state lies 1.8 meV per Cr below parallel spins. Relaxing this order promised next to no gain, so its structure is the one to which the parallel start relaxed. The list leaves out further states, from −0.9 up.", "The electrons with a U may settle in several states, and this is the lowest that a search found in this cell."]}}